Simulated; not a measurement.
{"formula": "La5Si3", "space_group": "I4/mcm", "property": "surface energy and work function", "of": {"face": "(1 1 2)", "terminations": ["2 La, with La at 0.67 Å beneath it as cut", "La, with 2 La at 0.24 Å beneath it as cut"]}, "method": {"name": "r²SCAN on a slab", "program": "dft", "known_error": "In our r²SCAN tests on four faces of Fe and Ni, work functions were 0.25 to 1.0 eV too low, and Fe's mean surface energy matched measurement; other magnets' are untested."}, "notes": ["Those differ slightly, which adds to the error of any difference between the runs, and can by itself fail a check.", "The slab was started in the crystal's magnetic order, and no other was tried at the face.", "The surface stress is rough: in our test on one face of a metal, it went from 0.8 to 1.9 N/m with the mesh and the thickness.", "The moments are sizes, for each element's outermost atoms, however deep those lie. Each is within a sphere whose radius is about 0.4 of its atom's shortest bond, so a change in that bond at the face changes the value by that alone.", "The cut breaks 15.6 La–La (3.31 to 4.08 Å) and 15.6 La–Si (3.15 to 3.51 Å) bonds per nm², for the two new faces together.", "The slab's two sides differ, so its energy and stress are their means, and any pair of numbers is in the order of the terminations.", "The slab is bare and stoichiometric. A learned potential (PET-OMat) chose its cut and starting positions, from which r²SCAN relaxed it, with its middle held. A reconstruction may have been missed, and no other thickness was tried.", "The remaining notes are on the crystal's structure and ground state.", "r²SCAN can give a metal moments that are too large, or that the real one lacks, and can choose the wrong order."], "caution": "The crystal's structure or ground state is in some doubt; see the notes after the results.", "values": {"mean_surface_energy_J_per_m2": 0.91, "work_function_eV": [2.57, 2.48], "mean_tensile_surface_stress_averaged_over_directions_N_per_m": 1.2, "outer_atoms_move_out_from_slab_middle_A": [{"La": -0.36}, {"La": -0.13}], "moment_within_spheres_of_topmost_atoms_μB": [{"La": 0.24}, {"La": 0.14}], "their_moment_within_spheres_in_the_crystal_μB": [{"La": 0.35}, {"La": 0.05}]}, "structure": {"cell": {"a": 8.035, "c": 14.037}, "sites": [["La", "4c", 0, 0, 0], ["La", "16l", 0.1789, 0.6789, 0.1471], ["Si", "4a", 0, 0, 0.25], ["Si", "8h", 0.3887, 0.8887, 0]], "relaxed_in": "r²SCAN", "starting_structure": "a measured one from the Crystallography Open Database", "slab": {"atoms": 48, "thickness_A": 13.2, "surface_cell": {"a": 9.03, "b": 11.36, "gamma": 90.0}}}, "ground_state": {"method": "r²SCAN", "program": "dft", "energy_above_hull_meV_per_atom": 0, "magnetic_order": "ferromagnetic"}, "notes_on_the_results": {"notes": ["Another cut of this face gives 0.9 J/m².", "The remaining notes are on the crystal's structure and ground state.", "Learned potentials relaxed some other structures of this formula and put them higher, and DFT didn't calculate them, so one may still be lower."]}, "run_times": {"this_property": ["The learned potential PET-OMat, first guess at the structure, which DFT may not use (16 atoms): 8 s on 4 vCPUs (AMD EPYC).", "The learned potential PET-OMat, screening and relaxations of candidate slabs, 3 runs (at most 96 atoms): from 82 s (1 face) to 4.5 min (14 faces) on 16 vCPUs, summing to 7.4 min.", "r²SCAN relaxation in a fixed cell, 8 runs (spin-polarised, cell with vacuum): from 1.9 min (32 atoms, 25 k-points, 5 steps) to 11 min (64 atoms, 12 k-points, 7 steps) on 16 vCPUs (AMD EPYC), summing to 42 min.", "r²SCAN single point, 7 runs: from 39 s (16 atoms, 490 k-points) to 7.3 min (32 atoms, 42 k-points, spin-polarised, cell with vacuum) on 16 vCPUs (AMD EPYC), summing to 23 min.", "r²SCAN single point (64 atoms, 24 k-points, spin-polarised, cell with vacuum): 6.5 min on 32 vCPUs (AMD EPYC).", "r²SCAN single point, 3 runs (spin-polarised): from 30 min (48 atoms, 30 k-points, cell with vacuum) to 48 min (32 atoms, 240 k-points) on 16 vCPUs (AMD EPYC), summing to 2.1 h.", "r²SCAN single point (48 atoms, 30 k-points, spin-polarised, cell with vacuum): 88 min on 32 vCPUs (Intel Xeon).", "r²SCAN relaxation in a fixed cell, 2 runs (48 atoms, 16 k-points, spin-polarised, cell with vacuum): 80 min (8 steps) and 84 min (9 steps) on 16 vCPUs (AMD EPYC).", "r²SCAN relaxation in a fixed cell (48 atoms, 16 k-points, spin-polarised, cell with vacuum, 5 steps): 2.2 h on 32 vCPUs (AMD EPYC).", "r²SCAN relaxation in a fixed cell, with its SCF unconverged (48 atoms, 16 k-points, spin-polarised, cell with vacuum): 45 min on 16 vCPUs (AMD EPYC).", "r²SCAN single point, with its SCF unconverged (48 atoms, 30 k-points, spin-polarised, cell with vacuum): 92 min on 16 vCPUs (AMD EPYC).", "Together these used 254 vCPU-hours.", "These runs were for 6 cuts of its faces together."]}}